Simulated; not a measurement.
{"formula": "Ba6Sn2OS", "space_group": "Fm-3m", "property": "electric field gradients and quadrupole couplings", "method": {"name": "r²SCAN+rVV10", "program": "dft", "known_error": "In our tests on 74 crystals, 83 quadrupole couplings of various elements lay typically 10% from the measured ones, and within 25% four times in five, though small ones can be far off."}, "notes": ["The gradients are for atoms at rest. Vzz is the tensor's principal value of largest size. A coupling is the size of eQVzz/h, for the isotope's tabulated quadrupole moment Q (Stone, IAEA, INDC(NDS)-0833, 2021).", "Spin–orbit coupling is left out, which can move the gradients at and beside Sn. In our tests it moved some heavy elements' by next to nothing, and Bi's in Bi₂Se₃ by over half."], "caution": "The crystal's structure or ground state is in some doubt; see the notes after the results.", "values": {"sites": {"Ba": {"Vzz_1e21_V_per_m2": -14.9, "asymmetry": 0.0, "Vzz_axis": "along ⟨100⟩ (along its bonds to O and S)", "isotope": "137Ba", "quadrupole_coupling_size_MHz": 85.0, "highest_NQR_line_MHz": 42.5}, "Sn": {"Vzz_1e21_V_per_m2": 0.0}, "O": {"Vzz_1e21_V_per_m2": 0.0}, "S": {"Vzz_1e21_V_per_m2": 0.0}}}, "structure": {"cell": {"a": 11.356}, "sites": [["Ba", "24e", 0.2374, 0, 0], ["Sn", "8c", 0.25, 0.25, 0.25], ["O", "4a", 0, 0, 0], ["S", "4b", 0.5, 0.5, 0.5]], "relaxed_in": "r²SCAN+rVV10", "starting_structure": "a calculated one from the Alexandria database"}, "ground_state": {"method": "r²SCAN+rVV10", "program": "dft", "energy_above_hull_meV_per_atom": 89, "magnetic_order": "none"}, "notes_on_the_results": {"notes": ["Among the atoms of Ba, Vzz lies along 3 different directions.", "The remaining notes are on the crystal's structure and ground state.", "The ground state's bands, in r²SCAN+rVV10, touch or overlap only slightly, and that functional can close a real gap."]}, "run_times": {"this_property": ["r²SCAN+rVV10 single point with electric field gradients (10 atoms, 10×10×10 k-mesh): 10 s on 16 vCPUs (AMD EPYC).", "r²SCAN+rVV10 single point with electric field gradients (10 atoms, 8×8×8 k-mesh): 19 s on 4 vCPUs (AMD EPYC).", "Together these used 3.9 vCPU-minutes."]}}